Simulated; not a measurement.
{"formula": "KLiZrTe3", "space_group": "P2_1/m", "property": "band gap", "method": {"name": "HSE06, without phonons or spin–orbit coupling, but for the values that name the coupling", "program": "dft", "known_error": "In our tests on 27 semiconductors to which it gave under 1 eV, HSE06 missed the measured gap by 0.2 eV on average."}, "notes": ["The change that spin–orbit coupling makes to the gap is from HSE06 made self-consistent with it.", "In our tests on 16 gaps under 4 eV, HSE06 with the coupling was 0.2 eV narrower than measured on average, and it can be 1 eV narrower in an ionic crystal."], "structure": {"cell": {"a": 9.189, "b": 4.243, "c": 10.136, "beta": 107.98}, "sites": [["K", "2e", 0.2171, 0.25, 0.2621], ["Li", "2e", 0.0777, 0.25, 0.6004], ["Zr", "2e", 0.6824, 0.25, 0.1597], ["Te", "2e", 0.114, 0.25, 0.8761], ["Te", "2e", 0.5442, 0.25, 0.8508], ["Te", "2e", 0.7644, 0.25, 0.4523]], "relaxed_in": "r²SCAN+rVV10", "starting_structure": "a calculated one from the Alexandria database"}, "values": {"band_gap_eV": 0.92, "gap_type": "direct", "valence_top_at": "Γ", "conduction_bottom_at": "Γ", "least_direct_gap_eV": 0.92, "band_gap_with_spin_orbit_eV": 0.64, "least_direct_gap_with_spin_orbit_eV": 0.64}, "ground_state": {"method": "r²SCAN+rVV10", "program": "dft", "energy_above_hull_meV_per_atom": 1, "band_gap_eV": 0.62, "band_gap_with_spin_orbit_eV": 0.37, "magnetic_order": "none"}, "run_times": {"this_property": ["HSE06 single point with band energies (12 atoms, 48 k-points, bands at 3 k-points): 26 s on 32 vCPUs (Intel Xeon).", "HSE06 single point with band energies (12 atoms, 12 k-points, bands at 1 k-point): 14 s on 16 vCPUs (Intel Xeon).", "HSE06+SOC single point with band energies (12 atoms, 12 k-points, bands at 1 k-point): 89 s on 32 vCPUs (Intel Xeon).", "Together these used 65 vCPU-minutes."]}}